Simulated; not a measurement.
{"formula": "Au2PdSn", "space_group": "I-4m2", "property": "orbital make-up of the electronic states", "method": {"name": "r²SCAN, with Löwdin's projections of the states", "program": "our DFT code", "known_error": "In our tests on 61 crystals, our DFT code and VASP agreed within 0.05 eV on a centre and 1 point on a share nine times in ten, but another choice of orbitals often changes a share by 10 to 60% of itself, and typically moves a centre by 0.1 eV, or by 0.3 for an early metal's d and 0.7 for a metal's p."}, "notes": ["Our DFT code projects the states on free atoms' orbitals, made orthogonal by Löwdin's method, and our own script averages over energy, so counts and shares are approximate.", "A shell's centre is the mean energy of the middle 80% of its filled states, over all its element's atoms, and its marks are the means around their 10% and 90% points. Its count includes its share of the bonds, so a formally empty shell has one too.", "Energies are from the Fermi level, and states are counted down to −12 eV, or −17 for Sn 5s and Sn 5p. A shell may have gaps between its marks, so its centre is a mean and needn't be a level. Weight in a distant band can pull a mark far out, and the centre too.", "Densities of states are of both spins, and are converged to about 5%, except beside narrow peaks and in dips. Those at the Fermi level are averaged over about 0.1 eV, so beside a steep edge they take in its tail.", "The rest of the states lies in shells that aren't named, such as most elements' outer s, or in no orbital, as between the atoms. Most metals' empty p shells aren't projected on, so their neighbours' counts and shares take in part of that weight.", "These states are calculated without spin–orbit coupling, which would split Au 5d and Sn 5p."], "caution": "The crystal's structure or ground state is in some doubt; see the notes after the results.", "structure": {"cell": {"a": 4.119, "c": 8.41}, "sites": [["Au", "2a", 0, 0, 0], ["Au", "2c", 0, 0.5, 0.25], ["Pd", "2b", 0, 0, 0.5], ["Sn", "2d", 0, 0.5, 0.75]], "relaxed_in": "r²SCAN", "starting_structure": "a calculated one from the Alexandria database"}, "values": {"filled_shells": {"Au 5d": {"electrons_per_atom": 9.7, "centre_eV": -4.75, "lower_mark_eV": -6.2, "upper_mark_eV": -2.6}, "Pd 4d": {"electrons_per_atom": 9.4, "centre_eV": -2.67, "lower_mark_eV": -5.1, "upper_mark_eV": -1.4}, "Sn 5s": {"electrons_per_atom": 1.6, "centre_eV": -7.6, "lower_mark_eV": -10.1, "upper_mark_eV": -1.2}, "Sn 5p": {"electrons_per_atom": 2.7, "centre_eV": -4.28, "lower_mark_eV": -7.1, "upper_mark_eV": -0.6}}, "states_at_the_fermi_level_per_eV_per_atom": 0.4, "mean_states_per_eV_per_atom_in_ranges_from_the_fermi_level": {"−1.5 to 0 eV": 0.43, "−0.3 to 0 eV": 0.5, "0 to 0.3 eV": 0.35, "0 to 1.5 eV": 0.32}, "shares_at_the_fermi_level_percent": {"Sn 5p": 30, "Pd 4d": 22, "Au 5d": 14, "Sn 5s": 9, "the rest": 25}, "states_at_the_fermi_level_per_eV_per_atom_of_its_element": {"Au 5d": 0.11, "Pd 4d": 0.35, "Sn 5s": 0.15, "Sn 5p": 0.47}}, "ground_state": {"method": "r²SCAN", "program": "our DFT code", "energy_above_hull_meV_per_atom": 85, "magnetic_order": "none"}, "notes_on_the_results": {"notes": ["Within 1.5 eV of the Fermi level the density of states, per eV and atom and averaged over about 0.1 eV, is highest (0.64) at the lower end of that range. Within 1.5 eV of the Fermi level it is lowest (0.23) at +0.90 eV.", "The remaining notes are on the crystal's structure and ground state.", "The crystal's relaxation moved far from the starting structure."]}, "run_times": {"this_property": ["Our DFT code, r²SCAN single point with density of states (4 atoms, 10×10×10 k-mesh, 18×18×18 k-mesh for the density of states): 75 s on 4 vCPUs (Intel Xeon)."]}}